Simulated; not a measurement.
{"formula": "Y2Ni3Ru", "space_group": "R-3m", "property": "electric field gradients and quadrupole couplings", "method": {"name": "r²SCAN", "program": "our DFT code", "known_error": "In our tests on 74 crystals, 83 quadrupole couplings of various elements lay typically 10% from the measured ones, and within 25% four times in five, though small ones can be far off."}, "notes": ["The gradients are for atoms at rest. Vzz is the tensor's principal value of largest size. A coupling is the size of eQVzz/h, for the isotope's tabulated quadrupole moment Q (Stone, IAEA, INDC(NDS)-0833, 2021).", "The gradient at Ni is less sure than the known error says. In our repeats of gradients over 0.3 × 10²¹ V/m² that passed our other checks, our DFT code's and VASP's sizes differed by over a quarter at 17 of 48 sites of Ni and 12 of 44 of Ir, against 4% of all others."], "caution": "Some of these results are doubtful; see the notes after them.", "values": {"sites": {"Y": {"Vzz_1e21_V_per_m2": 1.01, "asymmetry": 0.0}, "Ni": {"Vzz_1e21_V_per_m2": -2.13, "asymmetry": 0.34, "Vzz_axis": "at 38° to its shortest bond (to Ni)", "isotope": "61Ni", "quadrupole_coupling_size_MHz": 8.35, "highest_NQR_line_MHz": 4.25}, "Ru": {"Vzz_1e21_V_per_m2": -7.13, "asymmetry": 0.0, "isotope": "101Ru", "quadrupole_coupling_size_MHz": 79.3, "highest_NQR_line_MHz": 23.8}}}, "structure": {"cell": {"a": 5.042, "c": 12.816}, "sites": [["Y", "6c", 0, 0, 0.3758], ["Ni", "9d", 0.5, 0, 0.5], ["Ru", "3a", 0, 0, 0]], "relaxed_in": "r²SCAN", "starting_structure": "a calculated one from the Alexandria database"}, "ground_state": {"method": "r²SCAN", "program": "our DFT code", "energy_above_hull_meV_per_atom": 22, "magnetic_order": "none"}, "notes_on_the_results": {"notes": ["By Löwdin's projections, Ni's d orbitals hold 8.83 electrons, and dxy + dx²−y² − (dxz + dyz)/2 − dz² is +0.10, with z along the axis of Vzz. These counts move charge from anions to cations, so they compare only between sites with like neighbours, and to about 0.03 electron. A positive imbalance makes Vzz more positive, but uneven p orbitals, which aren't counted, often outweigh it.", "At Y and Ru, a coarser mesh of k-points may change the gradient by up to a quarter, or by 0.04 × 10²¹ V/m² where it is small."]}, "run_times": {"this_property": ["Our DFT code, r²SCAN single point with electric field gradients (6 atoms, 16×16×16 k-mesh): 14 s on 16 vCPUs (AMD EPYC).", "Our DFT code, r²SCAN single point with electric field gradients (6 atoms, 2,000 k-points): 19 s on 4 vCPUs (AMD EPYC).", "Our DFT code, r²SCAN single point (6 atoms, 1,024 k-points): 16 s on 4 vCPUs (AMD EPYC).", "Together these used 6.1 vCPU-minutes."]}}